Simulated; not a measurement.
{"formula": "CsMg(NH)(NH2)", "space_group": "Pnma", "property": "relaxed structure and formation energy", "method": {"name": "r²SCAN+rVV10", "program": "dft", "known_error": "On molecular and organic crystals with hydrogen in our tests, none with a Hubbard U, it put 14 formation energies 0.1 eV per atom below their measured enthalpies, and made volumes 5% too small, on average. Its competing phases and elements may have used any of our builds. Put on one zero, their energies agreed within 0.13 meV per atom in nine of ten, but about one magnetic run in fifty ended in another state."}, "notes": ["A learned potential took the relaxation's first steps, and DFT finished it. No distortion of lower symmetry was looked for, except any that an order of spins or orbitals brings, so the crystal may be unstable against one.", "The hull is built from a list of measured and predicted phases of these elements, in the same method. Most of those were relaxed by a learned potential and then loosely by DFT, which in a few left the potential's cell as it was.", "The formation energy leaves out zero-point energy, which matters with so much hydrogen, and in our tests those of compounds rich in N–H bonds lay 0.06 to 0.19 eV per atom below their measured enthalpies.", "A label such as N1 counts that element's sites, in the structure's order.", "The formation energy is relative to bcc Cs, hcp Mg, N₂ molecules and H₂ molecules.", "Our list of phases has no other structure of this formula, so none was compared.", "The gap in r²SCAN+rVV10 is typically 20 to 30% too narrow, by our tests."], "values": {"formation_energy_eV_per_atom": -0.613, "energy_above_hull_meV_per_atom": 0, "cohesive_energy_eV_per_atom": 3.35, "band_gap_eV": 2.41, "gap_is_direct": true, "least_direct_gap_eV": 2.41, "density_g_per_cm3": 3.32, "volume_Å3_per_atom": 13.46, "magnetic_order": "none", "dimensions_of_bonding": 1, "is_polar": false, "nearest_neighbours_Å": {"N–H": 1.02, "Mg–N": 2.09, "Cs–N": 3.19}, "neighbours": {"Cs": "8 N at 3.19 to 3.60 Å [1 more N at 4.24 Å]", "Mg": "4 N (2 at 2.09 and 2 at 2.11 Å) [MgN₄, with angles of 95, 110, 124 and 125°]", "N1": "2 H at 1.02 Å (103° apart), 1 Mg at 2.09 Å and 5 Cs (2 at 3.19, 1 at 3.50 and 2 at 3.60 Å)", "N2": "1 H at 1.02 Å, 3 Mg (1 at 2.09 and 2 at 2.11 Å) and 3 Cs (1 at 3.33 and 2 at 3.42 Å)", "H1": "1 N at 1.02 Å", "H2": "1 N at 1.02 Å, facing 1 N at 3.01 Å (N–H···N 129°, beyond van der Waals contact)"}, "shortest_distances_of_other_pairs_Å": {"Mg–Mg": 2.85, "Cs–Cs": 3.74, "Cs–Mg": 3.77}, "lowest_mixture_of_other_formulas": [{"formula": "Cs2Mg(NH2)4", "space_group": "P2_1/c", "share_of_atoms": 0.536, "formation_energy_eV_per_atom": -0.546, "structure_is_by_analogy": true}, {"formula": "CsNH2", "space_group": "P2_1/m", "share_of_atoms": 0.286, "formation_energy_eV_per_atom": -0.446, "structure_is_by_analogy": true}, {"formula": "Mg3N2", "space_group": "Ia-3", "share_of_atoms": 0.179, "formation_energy_eV_per_atom": -0.961, "structure_is_from": "the Materials Project"}], "energy_above_that_mixture_meV_per_atom": -21}, "structure": {"cell": {"a": 9.82, "b": 3.739, "c": 10.268}, "sites": [["Cs", "4c", 0.1759, 0.25, 0.1174], ["Mg", "4c", 0.4866, 0.25, 0.8959], ["N", "4c", 0.0697, 0.25, 0.7919], ["N", "4c", 0.1043, 0.25, 0.434], ["H", "4c", 0.2063, 0.25, 0.4145], ["H", "8d", 0.1265, 0.0367, 0.8216]], "relaxed_in": "r²SCAN+rVV10", "before_relaxation": {"source": "a guess, made by putting other elements into another crystal's structure, and relaxing or resizing it with learned potentials", "space_group": "Pnma", "cell": {"a": 10.41, "b": 3.763, "c": 10.333}, "sites": [["Cs", "4c", 0.1996, 0.25, 0.1338], ["Mg", "4c", 0.4844, 0.25, 0.896], ["N", "4c", 0.0597, 0.25, 0.791], ["N", "4c", 0.0999, 0.25, 0.4378], ["H", "4c", 0.1966, 0.25, 0.4221], ["H", "8d", 0.0916, 0.0356, 0.8414]]}}, "notes_on_the_results": {"notes": ["Through its 4 N, Mg shares edges with 2 Mg, and corners with 2 Mg (Mg–N–Mg 125°). That count leaves out Cs.", "The strongest bonds, judged by their lengths, form chains, and the shortest contact between those is H–H at 2.18 Å. Between atoms other than H it is Cs–N at 3.42 Å.", "No moments survive from a start with parallel spins.", "The band gap is direct, at Γ."]}, "run_times": {"relaxation_and_ground_state": ["The learned potential PET-MAD, first guess at the structure, which DFT may not use (28 atoms): 13 s on 4 vCPUs (AMD EPYC).", "r²SCAN+rVV10 single point, 2 runs (28 atoms): 5 s (24 k-points, spin-polarised) and 5 s (108 k-points) on 16 vCPUs (AMD EPYC).", "r²SCAN+rVV10 relaxation (28 atoms, 24 k-points, 9 steps): 8 s on 16 vCPUs (AMD EPYC).", "r²SCAN+rVV10 single point with band energies (28 atoms, 24 k-points, bands at 66 k-points): 12 s on 16 vCPUs (Intel Xeon).", "r²SCAN+rVV10 single point with band energies (28 atoms, 24 k-points, bands at 4 k-points): 15 s on 4 vCPUs (Intel Xeon).", "Together these used 9.9 vCPU-minutes."]}}